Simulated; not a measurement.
{"formula": "AmBr2F", "space_group": "Cm", "property": "effective masses", "method": {"name": "r²SCAN+rVV10 without spin–orbit coupling or phonons, as the bare bands' conductivity masses, averaged over each edge's carriers at 300 K", "program": "The DFT code and BoltzTraP2 26.3.1"}, "notes": ["The layers lie in the ab plane.", "A carrier's mass is the harmonic mean over directions.", "The distance to the next band is the least at one k-point, among the states within 0.1 eV of the edge.", "The moments are held in their order, which a real crystal may have lost at 300 K. Another order, even of nearly the same energy, can halve or double a heavy mass.", "Values are capped at 50 mₑ. A heavier mass is only rough, and the interpolation's noise can make it far too light.", "The magnetic cell is 4 times as large as the crystal's primitive cell. That folds the bands, so the next band can be the same one, brought from another wavevector.", "In reality an actinide's 5f bands are much changed by spin–orbit coupling and by correlation, which are left out, so the figures for any edge that is made of them are only a rough guide.", "The remaining notes are on the crystal's structure and ground state.", "Nearly all the compounds of Am from which the hull is built are copies of like elements' compounds, so a missing competing phase is likelier than usual.", "A partly filled 5f shell has several states in r²SCAN, and a calculation can end in one that is up to 0.1 eV per atom above the lowest, with another gap and another ranking of the magnetic orders. In our tests against measurement, r²SCAN bound trivalent americium too weakly, by about 0.8 eV for each Am atom, and tetravalent by 0.4. So it can make americium divalent where it really isn't.", "The ground state's moments on americium are the spins alone, without the orbital moments that spin–orbit coupling brings. In trivalent americium, the usual kind, the orbital moment cancels the spin, so americium may really have no moment.", "r²SCAN puts the filled 5f levels of americium too high and the empty ones too low, so the real gap may be much wider than r²SCAN's, as it was by 1.5 to 2 eV in our tests of three dioxides.", "With spin–orbit coupling a gap in r²SCAN+rVV10 is usually too narrow, so it needn't be nearer the real one than the gap without.", "r²SCAN+rVV10 can choose the wrong magnetic order, or give one to a crystal that really has none."], "caution": "Some of these results are doubtful; see the notes after them.", "values": {"electron_mass_mₑ": 17, "electron_masses_by_direction_mₑ": {"along b": 9.0, "normal to the ab plane": 24, "along a": 44}, "electron_mass_within_layers_mₑ": 15, "electron_density_of_states_mass_mₑ": 9.9, "effective_density_of_conduction_states_at_300_K_per_cm3": 7.8e+20, "distance_to_the_next_conduction_band_of_its_spin_eV": 0.0, "hole_mass_mₑ": 14, "hole_masses_by_direction_mₑ": {"along a": 6.9, "along b": 16, "normal to the ab plane": "over 50"}, "hole_mass_within_layers_mₑ": 9.7, "hole_density_of_states_mass_mₑ": 20, "effective_density_of_valence_states_at_300_K_per_cm3": 2.2e+21, "distance_to_the_next_valence_band_of_its_spin_eV": 0.0}, "structure": {"cell": {"a": 7.143, "b": 4.074, "c": 7.334, "beta": 108.74}, "sites": [["Am", "2a", 0, 0, 0], ["Br", "2a", 0.2398, 0, 0.7216], ["Br", "2a", 0.4235, 0, 0.2785], ["F", "2a", 0.6642, 0, 0.9999]], "relaxed_in": "r²SCAN+rVV10", "starting_structure": "a guess, made by putting other elements into another crystal's structure, with its cell estimated from like compounds, by learned potentials and a fit to DFT's volumes"}, "ground_state": {"method": "r²SCAN+rVV10", "program": "dft", "energy_above_hull_meV_per_atom": 0, "magnetic_order": "antiferromagnetic"}, "notes_on_the_results": {"notes": ["Holes: 6.87 mₑ along a, 16.5 along b and 110 normal to the ab plane, with a harmonic mean of 14.0. Within the layers the mass runs from 6.87 mₑ along a to 16.5 along b, with a harmonic mean of 9.70. Their density-of-states mass, with all bands and valleys, is 19.9 mₑ. At the edge's own wavevector, the next band of its spin lies 0.01 eV lower. Among the states within 0.1 eV of the edge, that vertical distance falls to zero.", "The gap of these bands, 0.53 eV, is well under HSE06's, 2.52, so their edges may be other states than the real ones, or have other shapes.", "The remaining notes are on the crystal's structure and ground state.", "The crystal's structure is within 0.1 Å of space group R3m."], "on_the_method": {"known_error": "We have no test on magnets or on bands as narrow as its electrons' and holes', whose masses depend strongly on the functional, and whose real carriers often hop as small polarons."}}, "run_times": {"this_property": ["r²SCAN+rVV10 single point with band energies, 4 runs (16 atoms, 120 k-points, spin-polarised): from 86 s (bands at 46 k-points) to 5.3 min (bands at 320 k-points) on 16 vCPUs (Intel Xeon), summing to 17 min.", "BoltzTraP2, band interpolation and Boltzmann transport (16 atoms, 24 bands, 235 irreducible k-points): 5 s on 4 vCPUs (Intel Xeon).", "Together these used 4.5 vCPU-hours."]}}